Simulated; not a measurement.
{"formula": "MgCrP2O7", "space_group": "P-1", "property": "orbital make-up of the electronic states", "method": {"name": "r²SCAN+U (U = 1 eV on Cr), with Löwdin's projections of the states", "program": "our DFT code", "known_error": "In our tests on eleven compounds of Cr to Ni, VASP's U, which acts on other orbitals than our DFT code's, gave the d states 1 to 9 points more of the valence edge, in one made the lowest empty state another band's, and moved the d states' centre up by up to 0.4 eV and the anion's p down by up to 0.6 in the five where those were compared, while another choice of orbitals often changes a share by 10 to 60% of itself."}, "notes": ["Our DFT code projects the states on free atoms' orbitals, made orthogonal by Löwdin's method, and our own script averages over energy, so counts and shares are approximate.", "A shell's centre is the mean energy of the middle 80% of its filled states, over all its element's atoms, and its marks are the means around their 10% and 90% points. Its count includes its share of the bonds, so a formally empty shell has one too.", "What a shell has below the lowest energy that is counted, as in the 2s bands of N, O and F, is left out, so its count can be short.", "Energies are from the valence-band top, and states are counted down to −12 eV. A shell may have gaps between its marks, so its centre is a mean and needn't be a level. Weight in a distant band can pull a mark far out, and the centre too.", "The U lowers the filled states of the shell that it acts on and raises the empty ones, so these figures depend on its size.", "The shares of the highest filled and the lowest empty state are means over any states that are degenerate with them. Those within 0.3 eV can differ, since a flatter band nearby can outweigh that state.", "The rest of the states lies in shells that aren't named, such as most elements' outer s, or in no orbital, as between the atoms. Most metals' empty p shells aren't projected on, so their neighbours' counts and shares take in part of that weight.", "The remaining notes are on the crystal's structure and ground state.", "In our tests on oxides, the gap in r²SCAN with a U missed measured ones by 0.5 eV on average, and was about as often too wide as too narrow.", "r²SCAN+U can choose the wrong magnetic order, or give one to a crystal that really has none."], "caution": "The crystal's structure or ground state is in some doubt; see the notes after the results.", "values": {"filled_shells": {"Cr 3d": {"electrons_per_atom": 4.4, "centre_eV": -1.32, "lower_mark_eV": -5.7, "upper_mark_eV": 0.0}, "P 3p": {"electrons_per_atom": 1.0, "centre_eV": -7.4, "lower_mark_eV": -9.0, "upper_mark_eV": -4.6}, "O 2p": {"electrons_per_atom": 4.9, "centre_eV": -5.27, "lower_mark_eV": -8.4, "upper_mark_eV": -3.1}}, "shares_within_0.3_eV_of_the_valence_band_top_percent": {"Cr 3d": 80, "O 2p": 10, "P 3p": 1, "the rest": 10}, "shares_within_0.3_eV_of_the_conduction_band_bottom_percent": {"Cr 3d": 74, "O 2p": 12, "P 3p": 2, "the rest": 12}, "shares_of_the_highest_filled_state_percent": {"Cr 3d": 79, "O 2p": 11, "P 3p": 1, "the rest": 9}, "shares_of_the_lowest_empty_state_percent": {"Cr 3d": 76, "O 2p": 9, "P 3p": 2, "the rest": 13}}, "structure": {"cell": {"a": 6.268, "b": 6.345, "c": 7.19, "alpha": 69.78, "beta": 74.92, "gamma": 81.34}, "sites": [["Mg", "2i", 0.0658, 0.2118, 0.3077], ["Cr", "2i", 0.3218, 0.409, 0.7234], ["P", "2i", 0.1691, 0.7107, 0.2659], ["P", "2i", 0.3877, 0.8635, 0.8201], ["O", "2i", 0.0094, 0.5575, 0.2537], ["O", "2i", 0.0551, 0.8694, 0.3852], ["O", "2i", 0.2462, 0.7183, 0.7716], ["O", "2i", 0.256, 0.8755, 0.0446], ["O", "2i", 0.3743, 0.1051, 0.6884], ["O", "2i", 0.3548, 0.564, 0.3537], ["O", "2i", 0.3825, 0.2387, 0.1619]], "relaxed_in": "r²SCAN+U (U = 1 eV on Cr)", "starting_structure": "a calculated one from the Materials Project"}, "ground_state": {"method": "r²SCAN+U", "program": "our DFT code", "energy_above_hull_meV_per_atom": 41, "magnetic_order": "antiferromagnetic"}, "notes_on_the_results": {"notes": ["The remaining notes are on the crystal's structure and ground state.", "Another structure of this formula, one from the Materials Project in space group P-1 too but with its atoms arranged differently, lies 30 meV per atom below the crystal.", "The electrons with a U may settle in several states, and this is the lowest that a search found in this cell."]}, "run_times": {"this_property": ["Our DFT code, r²SCAN+U single point with density of states (22 atoms, 80 k-points, 810-point k-mesh for the density of states, spin-polarised): 3.7 min on 16 vCPUs (AMD EPYC)."]}}